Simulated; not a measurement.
{"formula": "MgGa2Te2Se2", "space_group": "C2", "property": "effective masses", "method": {"name": "r²SCAN+rVV10 without spin–orbit coupling or phonons, as the bare bands' conductivity masses, averaged over each edge's carriers at 300 K", "program": "The DFT code and BoltzTraP2 26.3.1", "known_error": "In our tests against HSE06 with spin–orbit coupling, r²SCAN's mean masses were 8% off for the electrons of 12 semiconductors and 13% off for the holes of nine, which were mostly too light."}, "notes": ["A carrier's mass is the harmonic mean over directions.", "The distance to the next band is the least at one k-point, among the states within 0.1 eV of the edge.", "Spin–orbit coupling on its heavy atoms can change the masses markedly.", "Coordinates of k are in the reciprocal axes of the conventional cell.", "The remaining notes are on the crystal's structure and ground state.", "The gap in r²SCAN+rVV10 is typically 20 to 30% too narrow, by our tests.", "With spin–orbit coupling a gap in r²SCAN+rVV10 is usually too narrow, so it needn't be nearer the real one than the gap without."], "caution": "Some of these results are doubtful; see the notes after them.", "structure": {"cell": {"a": 8.324, "b": 11.135, "c": 5.902, "beta": 133.15}, "sites": [["Mg", "2a", 0, 0, 0], ["Ga", "2a", 0, 0.5105, 0], ["Ga", "2b", 0, 0.2707, 0.5], ["Te", "4c", 0.2234, 0.6514, 0.4845], ["Se", "4c", 0.2292, 0.379, 0.991]], "relaxed_in": "r²SCAN+rVV10", "starting_structure": "a calculated one, made by putting other elements into a structure from the Materials Project or the Crystallography Open Database and relaxing it with the learned potential PET-OMat"}, "values": {"electron_mass_mₑ": 0.31, "electron_masses_by_direction_mₑ": {"at 7° from a": 0.27, "at 7° from the normal to the ab plane": 0.33, "along b": 0.34}, "electron_density_of_states_mass_mₑ": 0.5, "effective_density_of_conduction_states_at_300_K_per_cm3": 8.8e+18, "conduction_bottom_at": "Γ", "distance_to_the_next_conduction_band_eV": 0.22, "hole_mass_mₑ": 0.51, "hole_masses_by_direction_mₑ": {"at 3° from a": 0.21, "along b": 1.1, "at 3° from the normal to the ab plane": 7.1}, "hole_density_of_states_mass_mₑ": 1.1, "effective_density_of_valence_states_at_300_K_per_cm3": 2.8e+19, "valence_top_at": "Γ", "distance_to_the_next_valence_band_eV": 0.15}, "ground_state": {"method": "r²SCAN+rVV10", "program": "dft", "energy_above_hull_meV_per_atom": 36, "magnetic_order": "none"}, "notes_on_the_results": {"notes": ["With spin–orbit coupling the conduction bottom is at the zone-boundary point k = (1, 0, −0.5), so the electrons' masses may differ from these."]}, "run_times": {"this_property": ["r²SCAN+rVV10 single point with band energies, 2 runs (7 atoms, 48 k-points): 16 s (bands at 13 k-points) and 22 s (bands at 75 k-points) on 4 vCPUs (AMD EPYC).", "r²SCAN+rVV10 single point with band energies, 4 runs (7 atoms, 48 k-points): from 19 s (bands at 280 k-points) to 23 s (bands at 320 k-points) on 16 vCPUs (AMD EPYC), summing to 83 s.", "BoltzTraP2, band interpolation and Boltzmann transport (7 atoms, 5 bands, 605 irreducible k-points): 28 s on 4 vCPUs (Intel Xeon).", "Together these used 27 vCPU-minutes."]}}